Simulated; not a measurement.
{"formula": "CaAg2GaAl", "space_group": "Imm2", "property": "orbital make-up of the electronic states", "method": {"name": "r²SCAN, with Löwdin's projections of the states", "program": "our DFT code", "known_error": "In our tests on 61 crystals, our DFT code and VASP agreed within 0.05 eV on a centre and 1 point on a share nine times in ten, but another choice of orbitals often changes a share by 10 to 60% of itself, and typically moves a centre by 0.1 eV, or by 0.3 for an early metal's d and 0.7 for a metal's p."}, "notes": ["Our DFT code projects the states on free atoms' orbitals, made orthogonal by Löwdin's method, and our own script averages over energy, so counts and shares are approximate.", "A shell's centre is the mean energy of the middle 80% of its filled states, over all its element's atoms, and its marks are the means around their 10% and 90% points. Its count includes its share of the bonds, so a formally empty shell has one too.", "Energies are from the Fermi level, and states are counted down to −12 eV, or −17 for Ga 4s, Ga 4p and Al 3p. A shell may have gaps between its marks, so its centre is a mean and needn't be a level. Weight in a distant band can pull a mark far out, and the centre too.", "Densities of states are of both spins, and are converged to about 5%, except beside narrow peaks and in dips. Those at the Fermi level are averaged over about 0.1 eV, so beside a steep edge they take in its tail.", "The rest of the states lies in shells that aren't named, such as most elements' outer s, or in no orbital, as between the atoms. Most metals' empty p shells aren't projected on, so their neighbours' counts and shares take in part of that weight.", "The empty d shell of Ca is projected on for the shares, and not for the counts.", "The d shell of Ca is wide enough to take in part of the neighbours' states, so its weight at the Fermi level can be too high."], "structure": {"cell": {"a": 4.193, "b": 4.325, "c": 11.414}, "sites": [["Ca", "2a", 0, 0, 0], ["Ag", "2a", 0, 0, 0.3872], ["Ag", "2b", 0, 0.5, 0.731], ["Ga", "2a", 0, 0, 0.6089], ["Al", "2b", 0, 0.5, 0.2474]], "relaxed_in": "r²SCAN", "starting_structure": "a calculated one from the Alexandria database"}, "values": {"filled_shells": {"Ag 4d": {"electrons_per_atom": 9.8, "centre_eV": -5.26, "lower_mark_eV": -6.1, "upper_mark_eV": -4.1}, "Ga 4s": {"electrons_per_atom": 1.3, "centre_eV": -6.59, "lower_mark_eV": -8.7, "upper_mark_eV": -1.9}, "Ga 4p": {"electrons_per_atom": 2.8, "centre_eV": -2.58, "lower_mark_eV": -6.0, "upper_mark_eV": -0.4}, "Al 3p": {"electrons_per_atom": 2.5, "centre_eV": -2.83, "lower_mark_eV": -6.8, "upper_mark_eV": -0.4}}, "states_at_the_fermi_level_per_eV_per_atom": 0.51, "mean_states_per_eV_per_atom_in_ranges_from_the_fermi_level": {"−1.5 to 0 eV": 0.4, "−0.3 to 0 eV": 0.44, "0 to 0.3 eV": 0.46, "0 to 1.5 eV": 0.35}, "shares_at_the_fermi_level_percent": {"Ga 4p": 27, "Ca 3d": 22, "Al 3p": 20, "Ag 4d": 5, "Ga 4s": 2, "the rest": 23}, "states_at_the_fermi_level_per_eV_per_atom_of_its_element": {"Ca 3d": 0.58, "Ag 4d": 0.068, "Ga 4s": 0.049, "Ga 4p": 0.68, "Al 3p": 0.52}}, "ground_state": {"method": "r²SCAN", "program": "our DFT code", "energy_above_hull_meV_per_atom": 76, "magnetic_order": "none"}, "notes_on_the_results": {"notes": ["Within 1.5 eV of the Fermi level the density of states, per eV and atom and averaged over about 0.1 eV, is highest (0.51) at the Fermi level. Within 1.5 eV of the Fermi level it is lowest (0.25) at +1.30 eV."]}, "run_times": {"this_property": ["Our DFT code, r²SCAN single point with density of states, 2 runs (5 atoms, 9×9×9 k-mesh, 17×17×17 k-mesh for the density of states): 17 to 49 s each on 16 vCPUs.", "Of these, the runs added for the analysis of the shells (methods run: r²SCAN) used 13 vCPU-minutes.", "Of these, the runs added for the analysis of the Fermi level (methods run: r²SCAN) used 4.5 vCPU-minutes.", "A calculation may also rest on runs that weren't added for it."]}}